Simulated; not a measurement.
{"series": "A surface atom takes a neighbour's end group (the surface: Si(100)-(2×1), with one F on each dimer atom; the site: 1; the atom's end groups: F₃; the atom's bonds to the solid: 1; the earlier steps: 2 × F₂; the group that moves: F)", "what_changes": "the atom's replaced neighbours", "about": "These values are gathered from the members' own records, and the series may have further members that aren't given here. A pair of members is compared in the methods that have both. The methods disagree on it if two put it in opposite orders, each by more than any stated margin, and it's otherwise too close to tell if one is within that margin. Signs are counted likewise. A percentage is null where the mean size is within the margin. Agreement between methods doesn't show that they're right.", "quantities": [{"quantity": "the barrier from the lowest earlier minimum on the surface to the saddle, in eV", "methods_and_checks": ["Plane-wave PAW DFT on slabs in the DFT code, with no zero-point terms. A learned potential proposed the structures, r²SCAN+rVV10 converged them, and any other method is a single point on those. Against seven measured activation energies of eliminations from silanes, halodisilanes and germanes in the gas, r²SCAN+rVV10 with zero-point terms was off by 0.18 eV on average (8%), and missed our mark on the changes between like reactions (0.28 eV off, or about 100% of their mean size). On those molecules ωB97M-V (7%) and CCSD(T) (5%) met our marks. Taking SiF₂, SiCl₂, GeCl₂ or GeBr₂ out of a whole dimer on a perfect (100) terrace needed about twice the energy that their measured desorption temperatures imply (2.1 eV or 93% more, for an assumed prefactor of 10¹⁴ per second), which missed our mark, so a real face probably loses them by another route. RPBE has no dispersion term, so can put a state that dispersion binds, as it does a large adsorbed molecule, far too high. The methods' agreement is therefore also counted without it. A value “on a cluster” is a hybrid's on the slab, corrected to the named method on a cluster that is cut from it, and so isn't independent of that hybrid's."], "members": [{"member": "1 Ge", "note": "Earlier steps left its group in a pit, and the value includes the relief of any strain there.", "r²SCAN+rVV10": 0.77, "HSE06-D3(BJ)": 0.77, "rev-vdW-DF2": 0.65, "RPBE": 0.5, "ωB97M-V on a cluster": 0.82}, {"member": "2 Ge", "note": "Earlier steps left its group in a pit, and the value includes the relief of any strain there.", "r²SCAN+rVV10": 0.61, "HSE06-D3(BJ)": 0.62, "rev-vdW-DF2": 0.53, "RPBE": 0.42, "ωB97M-V on a cluster": 0.65}, {"member": "3 Ge", "note": "Earlier steps left its group in a pit, and the value includes the relief of any strain there.", "r²SCAN+rVV10": 0.58, "HSE06-D3(BJ)": 0.62, "rev-vdW-DF2": 0.5, "RPBE": 0.45, "ωB97M-V on a cluster": 0.65}, {"member": "none", "note": "Earlier steps left its group in a pit, and the value includes the relief of any strain there.", "r²SCAN+rVV10": 1.5, "HSE06-D3(BJ)": 1.47, "rev-vdW-DF2": 1.33, "RPBE": 1.17, "ωB97M-V on a cluster": 1.55}], "agreement": {"margin": 0.03, "all methods but RPBE and ωB97M-V on a cluster": {"on_each_member's_sign": {"agree": 4, "disagree": 0}, "on_each_pair's_order": {"agree": 5, "disagree": 0, "too_close_to_tell": 1}}, "all methods": {"on_each_member's_sign": {"agree": 4, "disagree": 0}, "on_each_pair's_order": {"agree": 5, "disagree": 0, "too_close_to_tell": 1}}, "HSE06-D3(BJ) against r²SCAN+rVV10": {"on_each_member's_sign": {"agree": 4, "disagree": 0}, "on_each_pair's_order": {"agree": 5, "disagree": 0, "too_close_to_tell": 1}, "mean_difference": 0.005, "mean_absolute_difference_as_percent_of_the_mean_size": 2.3, "mean_absolute_difference_in_changes_between_members_as_percent_of_their_mean_size": 7.5}, "rev-vdW-DF2 against r²SCAN+rVV10": {"on_each_member's_sign": {"agree": 4, "disagree": 0}, "on_each_pair's_order": {"agree": 5, "disagree": 0, "too_close_to_tell": 1}, "mean_difference": -0.112, "mean_absolute_difference_as_percent_of_the_mean_size": 13.0, "mean_absolute_difference_in_changes_between_members_as_percent_of_their_mean_size": 10.6}, "RPBE against r²SCAN+rVV10": {"on_each_member's_sign": {"agree": 4, "disagree": 0}, "on_each_pair's_order": {"agree": 5, "disagree": 0, "too_close_to_tell": 1}, "mean_difference": -0.23, "mean_absolute_difference_as_percent_of_the_mean_size": 26.6, "mean_absolute_difference_in_changes_between_members_as_percent_of_their_mean_size": 23.3}, "ωB97M-V on a cluster against r²SCAN+rVV10": {"on_each_member's_sign": {"agree": 4, "disagree": 0}, "on_each_pair's_order": {"agree": 5, "disagree": 0, "too_close_to_tell": 1}, "mean_difference": 0.0525, "mean_absolute_difference_as_percent_of_the_mean_size": 6.1, "mean_absolute_difference_in_changes_between_members_as_percent_of_their_mean_size": 3.1}}}, {"quantity": "the largest rise on the whole way from the reactants to the products, any desorption included, in eV", "methods_and_checks": ["Plane-wave PAW DFT on slabs in the DFT code, with no zero-point terms. A learned potential proposed the structures, r²SCAN+rVV10 converged them, and any other method is a single point on those. Against seven measured activation energies of eliminations from silanes, halodisilanes and germanes in the gas, r²SCAN+rVV10 with zero-point terms was off by 0.18 eV on average (8%), and missed our mark on the changes between like reactions (0.28 eV off, or about 100% of their mean size). On those molecules ωB97M-V (7%) and CCSD(T) (5%) met our marks. Taking SiF₂, SiCl₂, GeCl₂ or GeBr₂ out of a whole dimer on a perfect (100) terrace needed about twice the energy that their measured desorption temperatures imply (2.1 eV or 93% more, for an assumed prefactor of 10¹⁴ per second), which missed our mark, so a real face probably loses them by another route. RPBE has no dispersion term, so can put a state that dispersion binds, as it does a large adsorbed molecule, far too high. The methods' agreement is therefore also counted without it. A value “on a cluster” is a hybrid's on the slab, corrected to the named method on a cluster that is cut from it, and so isn't independent of that hybrid's."], "members": [{"member": "1 Ge", "note": "Earlier steps left its group in a pit, and the value includes the relief of any strain there.", "r²SCAN+rVV10": 0.77, "HSE06-D3(BJ)": 0.77, "rev-vdW-DF2": 0.65, "RPBE": 0.5, "ωB97M-V on a cluster": 0.82}, {"member": "2 Ge", "note": "Earlier steps left its group in a pit, and the value includes the relief of any strain there.", "r²SCAN+rVV10": 0.61, "HSE06-D3(BJ)": 0.62, "rev-vdW-DF2": 0.53, "RPBE": 0.42, "ωB97M-V on a cluster": 0.65}, {"member": "3 Ge", "note": "Earlier steps left its group in a pit, and the value includes the relief of any strain there.", "r²SCAN+rVV10": 0.58, "HSE06-D3(BJ)": 0.62, "rev-vdW-DF2": 0.5, "RPBE": 0.45, "ωB97M-V on a cluster": 0.65}, {"member": "none", "note": "Earlier steps left its group in a pit, and the value includes the relief of any strain there.", "r²SCAN+rVV10": 1.5, "HSE06-D3(BJ)": 1.47, "rev-vdW-DF2": 1.33, "RPBE": 1.17, "ωB97M-V on a cluster": 1.55}], "agreement": {"margin": 0.03, "all methods but RPBE and ωB97M-V on a cluster": {"on_each_member's_sign": {"agree": 4, "disagree": 0}, "on_each_pair's_order": {"agree": 5, "disagree": 0, "too_close_to_tell": 1}}, "all methods": {"on_each_member's_sign": {"agree": 4, "disagree": 0}, "on_each_pair's_order": {"agree": 5, "disagree": 0, "too_close_to_tell": 1}}, "HSE06-D3(BJ) against r²SCAN+rVV10": {"on_each_member's_sign": {"agree": 4, "disagree": 0}, "on_each_pair's_order": {"agree": 5, "disagree": 0, "too_close_to_tell": 1}, "mean_difference": 0.005, "mean_absolute_difference_as_percent_of_the_mean_size": 2.3, "mean_absolute_difference_in_changes_between_members_as_percent_of_their_mean_size": 7.5}, "rev-vdW-DF2 against r²SCAN+rVV10": {"on_each_member's_sign": {"agree": 4, "disagree": 0}, "on_each_pair's_order": {"agree": 5, "disagree": 0, "too_close_to_tell": 1}, "mean_difference": -0.112, "mean_absolute_difference_as_percent_of_the_mean_size": 13.0, "mean_absolute_difference_in_changes_between_members_as_percent_of_their_mean_size": 10.6}, "RPBE against r²SCAN+rVV10": {"on_each_member's_sign": {"agree": 4, "disagree": 0}, "on_each_pair's_order": {"agree": 5, "disagree": 0, "too_close_to_tell": 1}, "mean_difference": -0.23, "mean_absolute_difference_as_percent_of_the_mean_size": 26.6, "mean_absolute_difference_in_changes_between_members_as_percent_of_their_mean_size": 23.3}, "ωB97M-V on a cluster against r²SCAN+rVV10": {"on_each_member's_sign": {"agree": 4, "disagree": 0}, "on_each_pair's_order": {"agree": 5, "disagree": 0, "too_close_to_tell": 1}, "mean_difference": 0.0525, "mean_absolute_difference_as_percent_of_the_mean_size": 6.1, "mean_absolute_difference_in_changes_between_members_as_percent_of_their_mean_size": 3.1}}}, {"quantity": "the reaction energy, in eV", "methods_and_checks": ["Plane-wave PAW DFT on slabs in the DFT code, with no zero-point terms. A learned potential proposed the structures, r²SCAN+rVV10 converged them, and any other method is a single point on those. Against seven measured activation energies of eliminations from silanes, halodisilanes and germanes in the gas, r²SCAN+rVV10 with zero-point terms was off by 0.18 eV on average (8%), and missed our mark on the changes between like reactions (0.28 eV off, or about 100% of their mean size). On those molecules ωB97M-V (7%) and CCSD(T) (5%) met our marks. Taking SiF₂, SiCl₂, GeCl₂ or GeBr₂ out of a whole dimer on a perfect (100) terrace needed about twice the energy that their measured desorption temperatures imply (2.1 eV or 93% more, for an assumed prefactor of 10¹⁴ per second), which missed our mark, so a real face probably loses them by another route. RPBE has no dispersion term, so can put a state that dispersion binds, as it does a large adsorbed molecule, far too high. The methods' agreement is therefore also counted without it. A value “on a cluster” is a hybrid's on the slab, corrected to the named method on a cluster that is cut from it, and so isn't independent of that hybrid's."], "members": [{"member": "1 Ge", "note": "Earlier steps left its group in a pit, and the value includes the relief of any strain there.", "r²SCAN+rVV10": 0.11, "HSE06-D3(BJ)": -0.01, "rev-vdW-DF2": -0.2, "RPBE": -1.22, "ωB97M-V on a cluster": 0.23}, {"member": "2 Ge", "note": "Earlier steps left its group in a pit, and the value includes the relief of any strain there.", "r²SCAN+rVV10": -0.09, "HSE06-D3(BJ)": -0.2, "rev-vdW-DF2": -0.44, "RPBE": -1.47, "ωB97M-V on a cluster": 0.08}, {"member": "3 Ge", "note": "Earlier steps left its group in a pit, and the value includes the relief of any strain there.", "r²SCAN+rVV10": -0.09, "HSE06-D3(BJ)": -0.2, "rev-vdW-DF2": -0.44, "RPBE": -1.48, "ωB97M-V on a cluster": 0.08}, {"member": "none", "note": "Earlier steps left its group in a pit, and the value includes the relief of any strain there.", "r²SCAN+rVV10": 0.92, "HSE06-D3(BJ)": 0.8, "rev-vdW-DF2": 0.6, "RPBE": -0.42, "ωB97M-V on a cluster": 1.03}], "agreement": {"margin": 0.03, "all methods but RPBE and ωB97M-V on a cluster": {"on_each_member's_sign": {"agree": 3, "disagree": 1}, "on_each_pair's_order": {"agree": 5, "disagree": 0, "too_close_to_tell": 1}}, "all methods": {"on_each_member's_sign": {"agree": 0, "disagree": 4}, "on_each_pair's_order": {"agree": 5, "disagree": 0, "too_close_to_tell": 1}}, "HSE06-D3(BJ) against r²SCAN+rVV10": {"on_each_member's_sign": {"agree": 3, "disagree": 0, "too_close_to_tell": 1}, "on_each_pair's_order": {"agree": 5, "disagree": 0, "too_close_to_tell": 1}, "mean_difference": -0.115, "mean_absolute_difference_as_percent_of_the_mean_size": 38.0, "mean_absolute_difference_in_changes_between_members_as_percent_of_their_mean_size": 1.2}, "rev-vdW-DF2 against r²SCAN+rVV10": {"on_each_member's_sign": {"agree": 3, "disagree": 1}, "on_each_pair's_order": {"agree": 5, "disagree": 0, "too_close_to_tell": 1}, "mean_difference": -0.333, "mean_absolute_difference_as_percent_of_the_mean_size": 109.9, "mean_absolute_difference_in_changes_between_members_as_percent_of_their_mean_size": 4.6}, "RPBE against r²SCAN+rVV10": {"on_each_member's_sign": {"agree": 2, "disagree": 2}, "on_each_pair's_order": {"agree": 5, "disagree": 0, "too_close_to_tell": 1}, "mean_difference": -1.36, "mean_absolute_difference_as_percent_of_the_mean_size": 449.6, "mean_absolute_difference_in_changes_between_members_as_percent_of_their_mean_size": 6.8}, "ωB97M-V on a cluster against r²SCAN+rVV10": {"on_each_member's_sign": {"agree": 2, "disagree": 2}, "on_each_pair's_order": {"agree": 5, "disagree": 0, "too_close_to_tell": 1}, "mean_difference": 0.142, "mean_absolute_difference_as_percent_of_the_mean_size": 47.1, "mean_absolute_difference_in_changes_between_members_as_percent_of_their_mean_size": 7.1}}}]}